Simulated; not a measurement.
{"formula": "CuGaTeSe", "space_group": "Cc", "property": "Bader charges", "method": {"name": "r²SCAN+rVV10, with Bader's analysis of the density", "program": "our DFT code", "known_error": "In our tests on over 100 crystals, our DFT code's and VASP's mean charges of an element differed by 0.01 e in the median, and by about 0.3 e at most, in perchlorates, where our DFT code's match a calculation with all the electrons."}, "notes": ["A Bader charge is not an oxidation state: in a salt it's usually smaller, and in an alloy it also counts how the atoms share the space.", "Our own script averages the atoms' charges, and gives any maximum of the density on a bond between two like atoms of a non-metal or metalloid to those atoms.", "The values leave out spin–orbit coupling.", "The remaining notes are on the crystal's structure and ground state.", "r²SCAN+rVV10 puts Cu's and Ag's filled d levels too high, so such a compound's gap is typically 0.6 to 1.1 eV too narrow, and can close."], "structure": {"cell": {"a": 8.189, "b": 8.187, "c": 7.026, "beta": 125.01}, "sites": [["Cu", "4a", 0, 0.138, 0], ["Ga", "4a", 0.0242, 0.3854, 0.4995], ["Te", "4a", 0.1337, 0.1195, 0.7503], ["Se", "4a", 0.1417, 0.3725, 0.2492]], "relaxed_in": "r²SCAN+rVV10", "starting_structure": "a calculated one from the Open Quantum Materials Database"}, "values": {"mean_charges_e": {"Cu": 0.31, "Ga": 0.86, "Te": -0.44, "Se": -0.73}, "mean_basin_volumes_Å3": {"Cu": 15.9, "Ga": 16.4, "Te": 35.3, "Se": 28.9}}, "ground_state": {"method": "r²SCAN+rVV10", "program": "our DFT code", "energy_above_hull_meV_per_atom": 14, "magnetic_order": "none"}, "run_times": {"this_property": ["Our DFT code, r²SCAN+rVV10 single point with Bader charges (8 atoms, 200 k-points): 45 s on 4 vCPUs (AMD EPYC)."]}}